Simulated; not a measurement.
{"formula": "C8H5FO4", "space_group": "P2_1/m", "property": "spin–orbit splittings at the band edges", "method": {"name": "r²SCAN with spin–orbit coupling", "program": "dft", "known_error": "In our tests on 11 semiconductors with no atom heavier than tellurium, r²SCAN's split-off energies were typically 5% under the measured ones (in Carrier and Wei, arXiv:cond-mat/0403409), while its gaps are usually too narrow, and its spin splittings have had only one test against measurement (Sakano et al., arXiv:1205.3005)."}, "notes": ["The bands, and so the gap, were made self-consistent with spin–orbit coupling, with no atom moved.", "The crystal has an inversion, which with time reversal keeps every level twofold, so no band's spins are split.", "Coordinates of k are in the reciprocal axes of the conventional cell.", "The remaining notes are on the crystal's structure and ground state.", "In a crystal of molecules, the gap in r²SCAN+rVV10 was typically 35 to 45% narrower than by G₀W₀ in our tests."], "structure": {"cell": {"a": 3.581, "b": 16.053, "c": 6.178, "beta": 93.38}, "sites": [["C", "2e", 0.0542, 0.25, 0.0582], ["C", "2e", 0.3472, 0.25, 0.657], ["C", "4f", 0.1253, 0.1742, 0.9624], ["C", "4f", 0.2729, 0.175, 0.7581], ["C", "4f", 0.3609, 0.0971, 0.644], ["H", "2e", 0.4663, 0.25, 0.5008], ["H", "4f", 0.0674, 0.1165, 0.0449], ["H", "4f", 0.358, 0.5212, 0.6564], ["O", "4f", 0.2709, 0.0283, 0.7427], ["O", "4f", 0.4887, 0.5988, 0.5305], ["F", "2e", 0.9049, 0.25, 0.2521]], "relaxed_in": "r²SCAN+rVV10", "starting_structure": "a measured one from the Crystallography Open Database"}, "values": {"r²SCAN_gap_without_the_coupling_eV": 3.29, "r²SCAN_gap_with_the_coupling_eV": 3.29, "valence_top_at": "zone-boundary point k = (0.5, 0, 0)", "conduction_bottom_at": "zone-boundary point k = (0, 0, 0.5)", "valence_spin_splitting_meV": 0, "valence_spin_splitting_coefficient_α_eV_Å": 0, "conduction_spin_splitting_meV": 0, "conduction_spin_splitting_coefficient_α_eV_Å": 0}, "ground_state": {"method": "r²SCAN+rVV10", "program": "dft", "energy_above_hull_meV_per_atom": 186, "magnetic_order": "none"}, "notes_on_the_results": {"notes": ["Without the coupling, neither edge is a threefold level that lies clear of the other bands, so no split-off energy is given.", "The remaining notes are on the crystal's structure and ground state.", "Its volume ends 8% smaller than in the measured structure from which it began. The calculation leaves out thermal and zero-point expansion."]}, "run_times": {"this_property": ["r²SCAN single point (36 atoms, 30 k-points): 11 s on 4 vCPUs (AMD EPYC).", "r²SCAN single point (36 atoms, 108 k-points): 12 s on 16 vCPUs (AMD EPYC).", "r²SCAN single point with band energies, 3 runs (36 atoms, 30 k-points): from 6 s (bands at 21 k-points) to 17 s (bands at 80 k-points) on 16 vCPUs (AMD EPYC), summing to 31 s.", "r²SCAN+SOC single point with band energies (36 atoms, 30 k-points, with a search for the band edges over many further k-points): 22 s on 16 vCPUs (AMD EPYC).", "Together these used 18 vCPU-minutes."]}}